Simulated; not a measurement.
{"step": "RuO4* → RuO3* + O*", "covered_by": "Ru*, 16 in the cell, or 16.5 a nm²", "face": "CsCl-type RuSi(110)", "about": "Part of a network of reactions for the thermal atomic layer deposition of RuSi on itself. The slab was cut from the crystal at rev-vdW-DF2's lattice (a = 2.931 Å), and is 6.3 Å thick, with its lowest 50% of atoms held and Ru and Si outermost. In rev-vdW-DF2 it had the lowest surface energy of 8 endings of 5 low-index faces that aren't polar, each in its smallest cell, at chemical potentials midway between those of the film's equilibria with its two neighbouring solids. In rev-vdW-DF2's tests of this slab with Cl, CO and an adatom, a finer k-mesh than the energies' moved an energy of adsorption by up to 0.03 eV (1.5%), a wider cell (where the site was the same) by 0.02 eV (1.1%), and more held layers by 0.04 eV (2.2%), where the percentages are of those energies' mean size. The film is taken to be this form of the crystal, though it may grow in another, or be amorphous.", "method": "Plane-wave PAW DFT in our DFT code. rev-vdW-DF2 made the structures and vibrations, from starts that learned potentials proposed, and r²SCAN+rVV10, optB88-vdW and RPBE are single points on those structures. optB88-vdW is close kin to rev-vdW-DF2, so their agreement shows little. RPBE has no dispersion, so it binds large fragments too weakly, to the slab and to each other. A star marks what is adsorbed. Energies are electronic, with no zero-point energy unless they say so. PET-MAD ran with D3 dispersion. The slab is Ru32Si32, with its lowest 32 atoms held, in a cell of 0.97 nm² by 25 Å, with a dipole correction. Its k-mesh is 2×2 shifted for structures and 3×3 for energies, which are extrapolated from a Gaussian smearing of 0.2 eV. Each energy had a search for lower electronic states. rev-vdW-DF2's also tested for a magnet, and the other methods have spin only where it found one. But r²SCAN+rVV10, which favours magnets, was tried with spin on this layer in any case. In a bond or a structure the slab's atoms are marked (s) and the layer's (l), and z is from the slab's highest atom under the layer alone. Atoms count as bonded within 1.22 times the sum of their covalent radii plus 0.1 Å, and hollows of different stacking aren't told apart. Wavenumbers are with the slab held still, so by the reduced mass the stretch of a bond to one of its atoms is too low, by up to about half where that atom is much the lighter. The layer is held still too, so the stretch of a heavy atom's bond to one of its light atoms can be several times too low. The layer serves as the surface. Its atoms stay near their places in the lowest arrangement found in which all touch the slab, and none of the slab's moves by over about 1.8 Å. Each energy is taken against that layer alone. Whatever the equation names is added to the whole layer. Whether such a layer would form, or last at a process's temperature, isn't tested here. Each reactant and product is at its lowest found, in a cell of its own with the whole layer.", "the_layer_alone_in_rev-vdW-DF2": {"copies_by_their_bonds": {"Ru to 2 Ru and 2 Si": 8, "Ru to 2 Ru": 8}, "contacts_of_bonding_length_between_copies": {"Ru–Ru": 44}}, "search": "The learned potential PET-MAD began 18 scans and 40 guesses with the bonds half made, and refined the lowest. DFT tried 3 of its lowest paths, and a lower one may exist. Moves between sites are taken to be faster than the step.", "known_errors": ["Against 15 barriers of small molecules on Ru, Rh, Ir and NiAl, derived from measurements (three are those of functionals that match molecular beams, one of them RPBE), the mean absolute error was 0.41 eV (46% of the mean size) in rev-vdW-DF2, 0.50 (55%) in r²SCAN+rVV10, 0.35 (39%) in optB88-vdW and 0.16 (18%) in RPBE. On average rev-vdW-DF2 put the 7 from the gas 0.56 eV (77%) too low, the 5 splittings on the surface 0.29 eV (31%) too low and the 3 recombinations 0.28 eV (22%) too high. In rev-vdW-DF2, 29 differences between them of over 0.2 eV (0.87 on average) were 58% off, and 86% had the right sign. So rev-vdW-DF2 missed our pass mark (0.2 eV and 25%, with differences under 50% off and 85% right in sign). RPBE met it. Trends between faces are barely tested. No measured case had a halogen, a precursor or a large ligand, or was on Mo or a silicide.", "In all 26 whole reactions that were checked against tabulated enthalpies (of metal halides, carbonyls and RuO₄), all four methods put the way from the gaseous precursor to the film too far uphill, by a mean 1.6 to 1.9 eV a molecule (47% to 57% of the mean size). Their spread doesn't show this error, and how it's shared among the steps is unknown.", "That check is of clean faces. Among spectators only two values were checked, water's binding among O on Ru and CO's barrier to burning among O on Rh (with 0.44 of a layer, against the measured 0.5), and the mean absolute error was 0.18 eV (20% of the mean size) in rev-vdW-DF2, 0.33 (37%) in r²SCAN+rVV10, 0.18 (21%) in optB88-vdW and 0.27 (30%) in RPBE. These are too few for a pass.", "A lower arrangement may exist. A fragment that is no step's reactant has seldom had such a start.", "Of 161 random states and tops on covered faces, a search twice as long from another seed found one lower by over 0.1 eV for 29 (18%), by 1.12 eV at most, and only a higher one for 25. It found one for 1 of the 2 that had none.", "In 14 random cases with no spin in the narrower cells, VASP's r²SCAN+rVV10 gave the saddles' heights over their two ends within 0.008 eV of this program's on average (1.0% of their mean size), and 0.04 eV at worst."], "outcome": "The top is a saddle that was converged on DFT's forces, with a negative curvature along its mode. DFT relaxations from its two sides gave the structures before and after it. Those could stop at 0.05 eV/Å, so either may be a shelf and no true minimum.", "top_above_the_reactants_eV": {"covered": {"rev-vdW-DF2": 0.19, "r²SCAN+rVV10": 0.18, "optB88-vdW": 0.17, "RPBE": 0.05, "range": "0.14 eV, 95% of their mean size (0.02 eV without RPBE)"}, "clean": {"rev-vdW-DF2": 0.89, "r²SCAN+rVV10": 0.9, "optB88-vdW": 1.06, "RPBE": 0.84}}, "top_above_the_free_molecule_eV": {"covered": {"rev-vdW-DF2": -6.7, "r²SCAN+rVV10": -7.67, "optB88-vdW": -6.81, "RPBE": -5.31, "range": "2.36 eV, 36% of their mean size (0.97 eV without RPBE)", "signs": "agree"}, "clean": {"rev-vdW-DF2": -3.86, "r²SCAN+rVV10": -4.54, "optB88-vdW": -4.19, "RPBE": -2.31}}, "rise_of_the_top_from_the_clean_face_eV": {"rev-vdW-DF2": -2.84, "r²SCAN+rVV10": -3.12, "optB88-vdW": -2.62, "RPBE": -3.0, "range": "0.50 eV, 17% of their mean size (0.50 eV without RPBE)", "signs": "agree"}, "rates": {"about": "By transition-state theory, at kT/h over the highest in free energy of the top and the two sides, with no tunnelling, diffusion or count of equivalent paths. Where two fragments meet, a constant is per site, and is to be multiplied by both coverages. The adsorbate's atoms vibrate harmonically on a rigid slab, with imaginary modes and those under 50 cm⁻¹ raised to that, which understates the entropy of what is loosely bound. They leave out the layer's own vibrations and the entropy of its arrangements. The products apart have no energy here, so no rise to them is counted.", "°C": [200, 300, 400], "forward": {"rev-vdW-DF2_zero_point_change_to_the_top_eV": -0.01, "rev-vdW-DF2_prefactor_over_the_top_at_300_°C_per_s": "5.5e+12", "log10_rate_constant_per_s": {"rev-vdW-DF2": [10.8, 11.2, 11.4], "r²SCAN+rVV10": [10.9, 11.2, 11.4], "optB88-vdW": [11.0, 11.3, 11.6], "RPBE": [12.3, 12.4, 12.5], "range": [1.5, 1.2, 1.1], "range_without_RPBE": [0.2, 0.1, 0.2]}}, "from_the_gas": {"about": "Of an ideal gas that is trapped at every collision, and then either leaves or takes this step, on 15 sites a nm².", "collisions_per_site_and_s_at_10_Pa": [6300.0, 5700.0, 5300.0], "log10_chance_per_collision": {"rev-vdW-DF2": [0.0, 0.0, 0.0], "r²SCAN+rVV10": [0.0, 0.0, 0.0], "optB88-vdW": [0.0, 0.0, 0.0], "RPBE": [0.0, 0.0, 0.0], "range": [0.0, 0.0, 0.0], "range_without_RPBE": [0.0, 0.0, 0.0]}}}, "in_rev-vdW-DF2": {"apart": {"RuO4*": "Ru to 3 Ru; O to 2 Ru; O to 1 Ru (×3)"}, "along_the_path": {"before": {"eV_against_the_top_on_the_structures_mesh": -0.18, "parting_Ru1–O2_Å": 2.15, "bonded": "Ru to 3 Ru; O to 2 Ru; O to 1 Ru (×3)"}, "top": {"eV_against_the_top_on_the_structures_mesh": 0.0, "parting_Ru1–O2_Å": 3.16, "bonded": "Ru to 3 Ru; O to 2 Ru; O to 1 Ru (×3)"}, "after": {"eV_against_the_top_on_the_structures_mesh": -0.82, "parting_Ru1–O2_Å": 4.13, "bonded": "Ru to 3 Ru; O to 3 Ru; O to 1 Ru (×3)"}}, "at_the_top": {"bonds_to_the_slab_Å": {"Ru1–Ru(l)": [2.56, 2.65, 2.79], "O2–Ru(l)": [1.83, 2.0], "O3–Ru(l)": [1.85], "O4–Ru(l)": [1.86], "O5–Ru(l)": [1.89]}, "own_bonds_Å": {"Ru1–O3": 1.87, "Ru1–O4": 1.88, "Ru1–O5": 1.88}, "bader_charge_e": -1.91, "bader_charges_e": {"Ru1": 1.15, "O2": -0.77, "O3": -0.73, "O4": -0.76, "O5": -0.79}, "work_function_eV": {"the_layer_alone": 5.37, "with_it": 5.67}, "wavenumbers_cm-1": "45i 103 116 178 188 222 245 354 475 479 489 542 611 631 655", "structure_Å": "Ru1 0.00 0.00 4.30; O2 -2.92 -0.94 3.54; O3 1.67 0.76 4.67; O4 -0.25 -1.84 4.61; O5 -1.14 1.49 4.23; Ru(l) 2.06 0.87 2.86; Ru(l) -0.08 -2.38 2.84; Ru(l) -0.47 0.24 1.79; Ru(l) -3.33 0.33 2.27; Ru(l) -2.41 -2.08 1.98; Ru(l) -1.63 2.34 2.61"}}, "doubts": ["Some of these results are doubtful; see the notes after them."], "notes_on_the_results": {"doubts": ["RuO4* moves an atom of the slab or the layer by 0.94 Å, so it doesn't simply lie on the face as that was cut.", "RuO4* has a moment in r²SCAN+rVV10 that differs from rev-vdW-DF2's by over 2 μB, so that energy may include the slab's own magnetism.", "On PET-MAD 34 of 112 starts of RuO4* broke up, so it may split as it lands. Its state is only the lowest that stayed whole.", "The top moves an atom of the slab or the layer by 0.95 Å, so it doesn't simply lie on the face as that was cut.", "The top had the program's warning on its electronic state: changed order.", "The layer alone has a moment in r²SCAN+rVV10 that differs from rev-vdW-DF2's by over 2 μB, so that energy may include the slab's own magnetism.", "The layer alone had the program's warning on its electronic state: lower energy magnetic state, saddle point, unconfirmed state.", "The clean face's top moves an atom of the slab by 1.45 Å, so it doesn't simply lie on the face as that was cut."]}, "run_times": ["a search for a fragment's layers with the learned potential PET-MAD (84 atoms): 1,444 s on 16 vCPUs (AMD EPYC).", "anneals by molecular dynamics, and relaxations with a learned potential, and not DFT (80 atoms): 125 s on one shared H100.", "relaxations with a learned potential, and not DFT (80 atoms): 1 s on one shared H100.", "rev-vdW-DF2 relaxation of a slab in our DFT code, 5 runs (80 atoms): 68 to 271 s each on 16 vCPUs (AMD EPYC, Intel Xeon).", "rev-vdW-DF2 single point on a slab in our DFT code, with a search for lower electronic states, 4 runs (80 to 85 atoms): 61 to 641 s each on 16 vCPUs (AMD EPYC, Intel Xeon).", "a search for a fragment's poses with the learned potential PET-MAD (85 atoms): 842 s on 16 vCPUs (AMD EPYC).", "a search for a step's saddles with the learned potential PET-MAD (85 atoms): 877 s on 16 vCPUs (Intel Xeon).", "rev-vdW-DF2 search for a saddle and its ends in our DFT code, with the learned potential PET-MAD choosing the steps (85 atoms): 1,259 s on 16 vCPUs (AMD EPYC).", "r²SCAN+rVV10 single point on a slab in our DFT code, with a search for lower electronic states, 4 runs (80 to 85 atoms): 115 to 3,499 s each on 16 vCPUs (AMD EPYC, Intel Xeon).", "optB88-vdW single point on a slab in our DFT code, with a search for lower electronic states, 2 runs (80 to 85 atoms): 51 to 104 s each on 16 vCPUs (AMD EPYC, Intel Xeon).", "RPBE single point on a slab in our DFT code, with a search for lower electronic states, 2 runs (80 to 85 atoms): 57 to 89 s each on 16 vCPUs (Intel Xeon).", "rev-vdW-DF2 force constants of an adsorbate by finite differences in our DFT code (85 atoms): 321 s on 16 vCPUs (AMD EPYC)."]}